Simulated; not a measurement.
{"material": "amorphous SiO₂/largely crystalline HfO₂ with an oxide layer of 75% Ca and 25% Sr", "family": "dipole layers between amorphous silica and largely crystalline hafnia", "design": {"dopant": "Sr", "codopant": "Ca", "share": 75}, "added_cations_1e14_per_cm2": {"Ca": 5.44, "Sr": 1.81}, "method": "Learned potentials made this structure. NEP89 quenched the two films, and PET-MAD relaxed them, and then, with every mass set to 25 u, melted the middle of the stack at 5000 K, held it at 3200 K for 4.5 ps, cooled it to 1400 K in 9 ps and then to 100 K, and relaxed it. r²SCAN at 500 eV (PAW, Γ point, dipole correction) then relaxed it for up to 12 steps, towards 0.12 eV/Å. Atoms tagged 0 stayed where the potentials put them, and those tagged 2 moved as one body. The undoped stacks' and crystalline oxides' values were calculated beforehand in the DFT code, with the same PAW files. A threshold shift is the vacuum step of a blank, which is the same stack with a layer of HfO₂, less this stack's.", "check_against_measurements": "This method missed its check: for six elements, differences between mean shifts were 0.32 V off, where 0.25 was allowed and predicting no change gives 0.44. That supports a large change's direction, and not its size. The other quantities are unchecked. No measured shift was compared for Ca. Measured with Sr alone, in other stacks: the most negative of five caps of unknown dose (Kirsch et al., Applied Physics Letters, 2008), whose shifts were 0.25 to 0.6 V in size (Sivasubramani et al., VLSI Symposium 2007).", "limits": "There is no silicon channel, gate metal or fixed charge, and the layer was put at the interface by hand. The potentials have no explicit long-range electrostatics. PET-MAD's energies favour large dipoles more than r²SCAN's do, so it probably exaggerates differences between layers. The slab's free faces can set its gap. The melt's height is fixed by an assumed volume for each oxide, which the added thickness mostly repeats.", "note": "This is one small glass. Its step scatters from glass to glass by 0.6 to 1.2 V, depending on the layer, so only the mean of many is a prediction. A state's shares are as the DFT code divides it among the atoms, and another division would give other shares.", "zero_of_the_shifts": "The blank only adds HfO₂ to HfO₂, which should shift nothing, yet its vacuum step lies 0.26 ± 0.05 V from that of the stack with no layer, for an unknown cause. So the zero of these shifts is unsure by about that much, and those from the blank were mostly more negative than the measured ones.", "threshold_shift_of_all_cells_V": {"mean": -0.994, "standard_error": 0.088, "cells": 128, "mean_from_the_stack_with_no_layer": -0.729}, "r2SCAN": {"vacuum_step_hafnia_less_silica_eV": 1.574, "slab_gap_eV": 2.525, "highest_filled_state_shares": {"O": 0.92, "Si": 0.0, "Hf": 0.03, "Ca": 0.05, "Sr": 0.0}, "lowest_empty_state_shares": {"O": 0.68, "Si": 0.22, "Hf": 0.0, "Ca": 0.0, "Sr": 0.1}, "threshold_shift_V": -3.432, "largest_force_left_eV_per_angstrom": 0.12, "dopants": {"Ca": {"effective_coordination_number": 4.92, "oxygen_bond_angstrom": 2.306, "share_of_its_oxygens_on_Si": 0.48, "share_of_its_oxygens_on_Hf": 0.65}, "Sr": {"effective_coordination_number": 5.4, "oxygen_bond_angstrom": 2.566, "share_of_its_oxygens_on_Si": 0.92, "share_of_its_oxygens_on_Hf": 0.08}}, "Si_O_Si_bridges": 41, "oxygens_on_one_Si": 14, "O_O_bonds": 0}, "structure_from_the_learned_potentials": {"cell_angstrom": [10.5, 10.5, 29.0], "elements": "O O Si O Si O O O O O Si Si O O O O O O O Si O O Si O O O O O Si O O O O Si O Si O Si O O Si O O O Si O O O Si O Si Si Si Si Si O O O O O O O O O Si Si Si Si O Si O Si Hf O O O Hf Hf O O O O O O Hf Hf O O O O O O O O O O O O O O O Hf Hf O O Hf Hf O O Hf Hf O O O Hf O O Hf Hf Hf O Hf O O O O O Hf O O Hf Hf O Hf O O O O Hf Hf O O Hf Hf Ca O Ca Ca O O Ca O O O Ca Ca O O Sr Sr", "tags": "0001001101111000001110110011010100000101011001001011111111001111100000001122122121212221211112212222221121111222212211221121211222112111121211121111111111111111", "positions_angstrom": [[3.497, 2.172, 6.341], [4.709, 10.22, 8.668], [0.591, 2.062, 8.703], [7.435, 2.589, 9.134], [2.102, 1.363, 6.352], [1.678, 7.81, 5.244], [0.902, 2.204, 10.25], [4.401, 4.667, 12.795], [9.574, 1.588, 8.36], [8.461, 0.739, 10.722], [7.054, 3.988, 9.806], [9.515, 5.213, 11.551], [5.675, 3.896, 10.659], [1.025, 2.388, 5.686], [9.637, 4.157, 6.434], [4.038, 8.484, 5.896], [7.383, 0.137, 8.31], [5.687, 0.768, 6.501], [4.129, 6.044, 10.412], [4.372, 4.669, 11.24], [9.731, 6.56, 10.647], [10.448, 8.305, 8.977], [4.636, 0.984, 9.745], [8.314, 4.43, 10.69], [1.365, 6.654, 7.624], [8.922, 6.267, 8.055], [7.758, 7.981, 9.684], [2.435, 7.915, 9.863], [2.509, 8.99, 6.002], [7.184, 9.262, 11.903], [2.26, 10.498, 5.476], [3.413, 1.189, 10.672], [4.19, 7.248, 8.272], [8.236, 1.189, 9.179], [9.948, 6.637, 5.709], [6.011, 10.142, 7.643], [7.526, 5.428, 6.015], [4.033, 7.555, 9.878], [5.747, 3.474, 6.416], [5.216, 8.399, 10.493], [4.978, 2.168, 6.956], [6.693, 6.607, 11.797], [9.254, 5.435, 13.093], [4.911, 2.234, 8.599], [9.001, 5.64, 6.563], [1.662, 6.851, 15.393], [5.216, 6.1, 6.376], [1.629, 1.094, 7.9], [1.591, 3.323, 11.23], [0.963, 3.523, 8.063], [2.732, 7.797, 16.133], [9.176, 7.286, 9.341], [7.75, 1.843, 14.366], [3.08, 0.454, 15.727], [6.76, 7.961, 11.03], [2.469, 7.77, 17.808], [2.889, 5.177, 18.098], [2.996, 3.943, 10.54], [6.573, 4.87, 8.469], [2.074, 9.091, 7.554], [9.226, 1.929, 13.835], [5.919, 0.867, 10.757], [2.073, 2.898, 12.657], [2.677, 9.368, 15.776], [7.166, 0.355, 11.685], [6.244, 4.941, 6.862], [4.938, 7.596, 6.904], [1.471, 7.997, 8.55], [6.199, 8.6, 7.176], [1.042, 6.544, 6.025], [1.518, 5.007, 5.741], [0.704, 3.779, 6.461], [9.7, 8.803, 19.633], [2.824, 0.038, 18.349], [6.348, 6.493, 21.941], [9.848, 3.97, 21.751], [6.181, 3.816, 19.599], [8.098, 5.377, 22.233], [8.094, 9.256, 23.687], [6.375, 7.522, 17.976], [6.348, 3.968, 21.75], [5.99, 4.944, 17.872], [2.848, 6.492, 21.943], [1.241, 5.118, 20.137], [4.597, 5.378, 22.233], [1.096, 0.13, 22.219], [8.101, 6.818, 23.753], [3.754, 2.823, 17.922], [9.847, 1.249, 21.933], [8.095, 10.318, 19.992], [3.611, 4.095, 15.614], [9.787, 7.132, 18.208], [4.635, 2.49, 20.139], [4.595, 9.257, 23.691], [4.598, 6.817, 23.756], [8.002, 7.724, 19.867], [6.345, 9.22, 21.738], [4.596, 4.004, 23.702], [9.848, 6.495, 21.931], [4.596, 1.562, 23.748], [9.848, 9.223, 21.736], [6.348, 7.967, 23.324], [7.904, 6.266, 18.079], [4.614, 10.266, 20.15], [2.848, 9.218, 21.737], [8.025, 0.749, 17.781], [3.033, 3.748, 19.67], [0.942, 10.41, 20.067], [6.834, 3.175, 14.518], [1.096, 5.378, 22.232], [9.848, 7.965, 23.318], [1.098, 4.004, 23.704], [1.097, 1.561, 23.75], [6.244, 10.199, 18.111], [2.848, 7.966, 23.324], [2.847, 1.244, 21.932], [4.443, 7.822, 19.546], [4.602, 6.461, 18.011], [9.848, 2.711, 23.331], [6.347, 2.71, 23.33], [4.218, 7.118, 16.134], [1.124, 6.319, 18.527], [8.096, 4.003, 23.706], [4.474, 0.893, 16.406], [2.846, 3.968, 21.748], [1.752, 1.375, 16.399], [1.014, 3.838, 15.092], [4.596, 0.128, 22.218], [1.093, 6.816, 23.753], [6.347, 1.245, 21.935], [0.812, 0.862, 18.264], [2.78, 9.024, 19.645], [8.097, 1.561, 23.752], [6.337, 8.89, 19.614], [6.601, 2.246, 18.349], [4.633, 5.144, 20.07], [1.079, 7.882, 19.932], [1.096, 9.256, 23.69], [2.088, 3.601, 16.741], [8.097, 0.131, 22.218], [1.47, 2.611, 19.036], [7.975, 4.853, 19.715], [4.672, 1.062, 18.523], [2.847, 2.71, 23.328], [2.545, 5.052, 14.016], [9.57, 1.967, 18.151], [0.824, 1.818, 14.165], [9.988, 3.688, 19.461], [6.888, 1.027, 13.12], [7.695, 1.064, 15.847], [5.482, 3.127, 16.298], [0.486, 4.506, 11.284], [8.099, 5.876, 16.19], [0.386, 4.757, 17.496], [4.209, 1.845, 12.74], [10.121, 5.559, 15.361], [3.0, 0.856, 14.189], [9.762, 9.94, 17.919], [6.888, 5.525, 13.942], [3.256, 4.746, 8.341]]}, "structure_after_r2SCAN": {"cell_angstrom": [10.5, 10.5, 29.0], "elements": "O O Si O Si O O O O O Si Si O O O O O O O Si O O Si O O O O O Si O O O O Si O Si O Si O O Si O O O Si O O O Si O Si Si Si Si Si O O O O O O O O O Si Si Si Si O Si O Si Hf O O O Hf Hf O O O O O O Hf Hf O O O O O O O O O O O O O O O Hf Hf O O Hf Hf O O Hf Hf O O O Hf O O Hf Hf Hf O Hf O O O O O Hf O O Hf Hf O Hf O O O O Hf Hf O O Hf Hf Ca O Ca Ca O O Ca O O O Ca Ca O O Sr Sr", "tags": "0001001101111000001110110011010100000101011001001011111111001111100000001122122121212221211112212222221121111222212211221121211222112111121211121111111111111111", "positions_angstrom": [[3.497, 2.172, 6.341], [4.709, 10.22, 8.668], [0.591, 2.062, 8.703], [7.423, 2.582, 9.108], [2.102, 1.363, 6.352], [1.678, 7.81, 5.244], [0.916, 2.15, 10.244], [4.3, 4.67, 12.815], [9.574, 1.588, 8.36], [8.503, 0.716, 10.718], [7.02, 3.967, 9.798], [9.468, 5.15, 11.544], [5.646, 3.881, 10.665], [1.025, 2.388, 5.686], [9.637, 4.157, 6.434], [4.038, 8.484, 5.896], [7.383, 0.137, 8.31], [5.687, 0.768, 6.501], [4.103, 5.988, 10.375], [4.327, 4.63, 11.263], [9.735, 6.52, 10.665], [10.448, 8.305, 8.977], [4.673, 0.977, 9.773], [8.313, 4.404, 10.615], [1.365, 6.654, 7.624], [8.922, 6.267, 8.055], [7.736, 7.89, 9.65], [2.433, 7.902, 9.862], [2.509, 8.99, 6.002], [7.278, 9.148, 11.826], [2.26, 10.498, 5.476], [3.53, 1.215, 10.791], [4.19, 7.248, 8.272], [8.236, 1.189, 9.179], [9.948, 6.637, 5.709], [6.011, 10.142, 7.643], [7.526, 5.428, 6.015], [4.023, 7.516, 9.886], [5.747, 3.474, 6.416], [5.211, 8.349, 10.503], [4.978, 2.168, 6.956], [6.65, 6.502, 11.758], [9.089, 5.264, 13.065], [4.911, 2.234, 8.599], [9.001, 5.64, 6.563], [1.255, 6.388, 15.333], [5.216, 6.1, 6.376], [1.629, 1.094, 7.9], [1.566, 3.267, 11.252], [0.963, 3.523, 8.063], [2.37, 7.273, 16.068], [9.189, 7.259, 9.356], [7.453, 1.574, 14.358], [2.73, -0.072, 15.562], [6.755, 7.86, 11.006], [2.088, 7.236, 17.714], [2.515, 4.592, 17.928], [2.947, 3.918, 10.556], [6.573, 4.87, 8.469], [2.074, 9.091, 7.554], [8.952, 1.732, 13.896], [6.047, 0.765, 10.593], [1.999, 2.775, 12.667], [2.404, 8.824, 15.637], [7.179, 0.239, 11.625], [6.244, 4.941, 6.862], [4.938, 7.596, 6.904], [1.471, 7.997, 8.55], [6.199, 8.6, 7.176], [1.042, 6.544, 6.025], [1.518, 5.007, 5.741], [0.704, 3.779, 6.461], [9.331, 8.191, 19.518], [2.447, -0.537, 18.232], [5.953, 5.844, 21.836], [9.453, 3.322, 21.646], [5.794, 3.193, 19.535], [7.702, 4.729, 22.128], [7.698, 8.608, 23.582], [5.977, 6.934, 17.869], [5.953, 3.32, 21.644], [5.657, 4.358, 17.806], [2.452, 5.844, 21.837], [0.885, 4.489, 20.017], [4.202, 4.73, 22.128], [0.701, -0.518, 22.114], [7.706, 6.169, 23.648], [3.482, 2.293, 17.836], [9.452, 0.601, 21.828], [7.698, 9.708, 19.855], [3.343, 3.257, 15.395], [9.42, 6.528, 18.132], [4.228, 1.859, 20.062], [4.2, 8.609, 23.586], [4.202, 6.169, 23.651], [7.614, 7.125, 19.749], [5.949, 8.572, 21.632], [4.2, 3.355, 23.597], [9.452, 5.847, 21.826], [4.2, 0.914, 23.642], [9.452, 8.575, 21.63], [5.953, 7.319, 23.218], [7.516, 5.678, 18.028], [4.233, 9.647, 20.027], [2.452, 8.57, 21.632], [7.648, 0.163, 17.709], [2.654, 3.139, 19.573], [0.545, 9.805, 19.926], [6.442, 2.856, 14.406], [0.701, 4.73, 22.127], [9.452, 7.317, 23.213], [0.703, 3.356, 23.599], [0.702, 0.913, 23.645], [5.859, 9.606, 17.974], [2.452, 7.318, 23.219], [2.451, 0.596, 21.826], [4.045, 7.204, 19.455], [4.242, 5.847, 17.952], [9.452, 2.063, 23.226], [5.952, 2.062, 23.224], [3.794, 6.46, 16.021], [0.761, 5.719, 18.43], [7.701, 3.355, 23.6], [4.111, 0.36, 16.27], [2.45, 3.32, 21.643], [1.391, 0.812, 16.236], [0.771, 3.424, 15.004], [4.2, -0.52, 22.112], [0.697, 6.168, 23.648], [5.952, 0.597, 21.83], [0.431, 0.251, 18.129], [2.395, 8.436, 19.541], [7.702, 0.913, 23.646], [5.945, 8.298, 19.498], [6.253, 1.631, 18.323], [4.228, 4.531, 19.939], [0.707, 7.271, 19.837], [0.7, 8.608, 23.584], [1.774, 2.987, 16.642], [7.702, -0.517, 22.113], [1.129, 2.03, 18.792], [7.591, 4.242, 19.658], [4.292, 0.462, 18.412], [2.452, 2.062, 23.222], [2.425, 4.737, 14.134], [9.189, 1.352, 18.108], [0.581, 1.496, 13.954], [9.624, 3.093, 19.359], [6.703, 0.776, 13.055], [7.287, 0.762, 15.792], [5.256, 2.57, 16.287], [0.434, 4.423, 11.304], [7.755, 5.347, 16.132], [0.016, 4.159, 17.404], [4.044, 1.744, 13.09], [9.819, 5.064, 15.335], [2.649, 0.353, 14.019], [9.378, 9.339, 17.781], [6.68, 5.254, 13.911], [3.282, 4.71, 8.37]]}, "run_times": ["melt and quench of 2 cells with the learned potential PET-MAD, 64 runs (160 atoms): 1,913 to 5,039 s each on 4 vCPUs (AMD EPYC, Intel Xeon).", "r²SCAN relaxation, 128 runs (160 atoms): 140 to 830 s each on 16 vCPUs (AMD EPYC, Intel Xeon).", "HSE06 single point, 4 runs (160 atoms): 437 to 638 s each on 16 vCPUs (AMD EPYC)."]}